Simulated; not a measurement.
{"material": "amorphous Si₅₃B₃₃Zr₁₄ oxynitride with 37% N", "family": "silicate glasses and oxynitrides", "design": {"base": "Si", "second": "B", "second_percent": 33, "third": "Zr", "third_percent": 14, "fourth": null, "fourth_percent": 0, "nitrogen": 37}, "nominal_atomic_percent": {"B": 12.95, "N": 22.48, "O": 38.28, "Si": 20.8, "Zr": 5.49}, "method": "One cell of this glass, which learned potentials quenched from the melt and DFT then relaxed. One cell's values scatter about the glass's. Springs kept the hot anions from pairing. So fast a quench leaves more disorder than a real glass has, and the composition may really crystallise or unmix. VASP then calculated the cells in r²SCAN+rVV10 at one k-point, without spin. A cell counts as relaxed if no force is over 0.15 eV/Å. A learned potential proposes how the ions follow a strain or a field, and directions in which it slides are pinned. That can leave one cell's modulus a fifth too high. The moduli are Voigt's averages, an upper bound. Neighbours are counted within 1.32 times the cation's usual distance to its three nearest anions, and their means are over the cations. The mean bond length averages each kind of bond's median. The formation energy is from the elements' crystals and molecules, whose runs had their own cutoff and k-meshes, with no correction. The electrons' responses are plain r²SCAN's. The spectrum is of independent electrons on a finer mesh, with the empty bands raised by HSE06's shift. Tauc's line is fitted where α is 30,000 to 100,000 per cm, and no gap is given where it ends well below the cells' lowest transitions. The index is at 633 nm, from ε∞ in a finite field, with that spectrum's dispersion.", "check_against_measurements": {"summary": "Against measurements on dense films and bulk glasses of oxides and oxynitrides, this method's mean error, and its root-mean-square error in a change, were: density 1% low and 5% (45 cases); Young's modulus 18% low and 21% (29 cases); index 1% high and 3% (34 cases); dielectric constant κ 3% low and 37% (76 cases); Tauc gap 13% low and 23% (31 cases, and 1 with no value). Over amorphous materials of all sorts, they were 1% high and 2% for 50 bond lengths, and 1% high and 13% for 53 coordination numbers. No formation energy or thermal conductivity was compared.", "properties": {"density": {"bar": "met", "least_change_taken_as_resolved": "12%"}, "Young's modulus": {"bar": "missed, with an error in a change of 21% (23% among films), against a bar of 11% and 64% for predicting no change", "least_change_taken_as_resolved": "26%"}, "refractive index": {"bar": "missed, with an error in a change of 4.1% among films, against a bar of 3.5% and 19% for predicting no change", "least_change_taken_as_resolved": "7%"}, "dielectric constant κ": {"bar": "missed, with an error in a change of 37% (45% among films), against a bar of 15% and 90% for predicting no change", "least_change_taken_as_resolved": "57%"}, "Tauc gap": {"bar": "missed, with an error in a change of 23%, against a bar of 9% and 39% for predicting no change", "least_change_taken_as_resolved": "26%"}, "mean bond length": {"bar": "missed, with an error in a change of 2.7% among films, against a bar of 2% and 22% for predicting no change", "least_change_taken_as_resolved": "4%"}, "mean coordination number": {"bar": "missed, with an error in a change of 13% (15% among films), against a bar of 10% and 69% for predicting no change", "least_change_taken_as_resolved": "17%"}}}, "caution": "Some of these results are doubtful; see the notes after them.", "atoms_in_the_cell": {"B": 14, "N": 22, "O": 38, "Si": 20, "Zr": 5}, "density_g_per_cm3": 2.81, "youngs_modulus_gpa": 98.61, "mean_coordination": 3.846, "mean_bond_length_angstrom": 1.694, "formation_energy_ev_per_atom": -2.118, "static_dielectric_constant": 6.557, "refractive_index": 1.766, "tauc_gap_ev": 4.647, "bulk_modulus_gpa": 77.018, "shear_modulus_gpa": 38.322, "electronic_dielectric_constant": 3.039, "hse06_gap_between_levels_at_gamma_ev": 3.597, "failures": [], "structure_from_the_learned_potential": {"cubic_cell_side_angstrom": 10.713, "positions_angstrom": {"B": [[7.714, 10.324, 1.945], [4.046, 2.22, 3.122], [3.265, 10.062, 10.292], [8.139, 1.992, 2.577], [8.333, 8.222, 10.036], [6.166, 5.451, 5.452], [8.986, 6.883, 5.535], [7.451, 9.351, 8.709], [3.814, 5.35, 9.214], [8.747, 3.014, 8.174], [6.52, 7.737, 4.983], [5.351, 6.883, 2.353], [1.161, 4.811, 0.779], [10.296, 8.112, 4.027]], "N": [[10.334, 6.907, 4.942], [7.862, 5.429, 9.162], [3.458, 10.138, 0.858], [2.238, 5.647, 4.159], [5.534, 6.826, 5.471], [9.305, 3.01, 9.505], [6.707, 5.012, 4.149], [1.154, 3.713, 10.519], [2.388, 4.556, 1.518], [10.406, 9.506, 4.515], [0.356, 6.022, 0.768], [6.603, 7.198, 2.239], [10.639, 6.164, 8.665], [2.87, 1.281, 6.881], [4.101, 6.531, 2.717], [9.255, 7.556, 0.189], [4.385, 3.688, 3.186], [7.909, 7.347, 4.659], [0.84, 8.585, 9.834], [3.044, 10.067, 8.939], [0.962, 10.088, 7.156], [8.377, 0.532, 2.99]], "O": [[6.095, 9.081, 4.901], [0.132, 10.354, 2.058], [1.068, 1.985, 8.605], [5.044, 1.434, 8.357], [8.869, 9.172, 9.137], [8.321, 10.037, 0.809], [4.795, 6.204, 8.848], [4.985, 1.398, 2.235], [7.012, 8.157, 9.613], [2.064, 2.778, 4.831], [2.79, 1.733, 2.611], [6.472, 9.955, 2.32], [2.035, 7.682, 7.629], [6.938, 10.618, 8.92], [6.316, 4.911, 6.657], [7.089, 8.838, 7.346], [6.786, 0.515, 5.808], [2.164, 8.456, 5.114], [4.35, 1.505, 4.492], [10.511, 1.645, 3.782], [1.966, 0.182, 4.704], [6.6, 2.316, 10.198], [2.54, 5.443, 8.745], [0.047, 1.081, 10.588], [8.672, 6.468, 6.824], [9.26, 3.976, 7.298], [4.033, 4.327, 10.08], [1.241, 5.373, 6.509], [10.627, 4.159, 4.633], [3.396, 2.036, 0.152], [7.658, 2.25, 7.824], [6.996, 2.461, 3.344], [0.155, 1.844, 6.257], [8.674, 2.681, 1.607], [6.505, 4.34, 1.546], [4.706, 9.956, 6.907], [8.828, 5.722, 2.449], [10.188, 7.908, 2.681]], "Si": [[6.09, 3.9, 3.025], [6.232, 9.854, 6.388], [9.778, 6.736, 1.628], [10.087, 0.133, 3.371], [1.65, 9.073, 8.407], [1.19, 1.125, 7.288], [2.843, 3.544, 0.175], [0.731, 5.54, 4.975], [0.158, 2.517, 9.841], [9.194, 5.417, 8.071], [0.034, 7.083, 10.099], [1.437, 6.179, 7.864], [3.239, 4.994, 2.885], [6.61, 1.478, 8.824], [1.15, 9.687, 5.446], [7.531, 6.283, 3.302], [0.441, 2.642, 4.863], [3.958, 0.382, 7.814], [2.885, 1.427, 5.203], [3.588, 0.992, 1.378]], "Zr": [[3.532, 7.168, 4.641], [6.538, 6.47, 8.033], [7.748, 3.782, 0.044], [10.263, 9.998, 0.231], [6.249, 0.491, 3.821]]}}, "structure_relaxed_by_dft": {"cubic_cell_side_angstrom": 10.721, "positions_angstrom": {"B": [[7.727, 10.311, 1.965], [4.057, 2.222, 3.137], [3.246, 10.051, 10.32], [8.18, 2.015, 2.555], [8.334, 8.241, 10.077], [6.169, 5.445, 5.449], [8.984, 6.905, 5.522], [7.464, 9.352, 8.72], [3.82, 5.31, 9.211], [8.744, 3.027, 8.162], [6.512, 7.747, 5.008], [5.368, 6.895, 2.308], [1.156, 4.8, 0.791], [10.305, 8.14, 4.014]], "N": [[10.334, 6.938, 4.924], [7.875, 5.43, 9.137], [3.439, 10.125, 0.882], [2.259, 5.685, 4.147], [5.533, 6.817, 5.472], [9.293, 3.004, 9.494], [6.719, 5.029, 4.138], [1.127, 3.687, 10.554], [2.388, 4.543, 1.526], [10.415, 9.533, 4.507], [0.356, 6.015, 0.773], [6.621, 7.208, 2.199], [10.656, 6.169, 8.662], [2.867, 1.286, 6.903], [4.128, 6.527, 2.708], [9.269, 7.547, 0.187], [4.4, 3.682, 3.189], [7.9, 7.373, 4.657], [0.855, 8.577, 9.852], [3.025, 10.083, 8.964], [0.956, 10.097, 7.169], [8.408, 0.562, 2.96]], "O": [[6.06, 9.089, 4.927], [0.174, 10.396, 2.065], [1.054, 1.991, 8.614], [5.043, 1.432, 8.385], [8.883, 9.177, 9.15], [8.329, 9.972, 0.834], [4.815, 6.156, 8.854], [4.993, 1.373, 2.25], [7.015, 8.177, 9.637], [2.077, 2.793, 4.849], [2.793, 1.729, 2.63], [6.499, 9.947, 2.392], [2.038, 7.689, 7.642], [6.961, 10.632, 8.914], [6.304, 4.895, 6.656], [7.093, 8.836, 7.354], [6.784, 0.516, 5.838], [2.139, 8.45, 5.12], [4.364, 1.511, 4.515], [10.533, 1.679, 3.776], [1.98, 0.183, 4.729], [6.613, 2.302, 10.223], [2.55, 5.422, 8.725], [0.007, 1.058, 10.572], [8.685, 6.482, 6.82], [9.277, 3.986, 7.288], [4.009, 4.293, 10.094], [1.229, 5.394, 6.497], [10.651, 4.187, 4.619], [3.375, 1.999, 0.164], [7.638, 2.277, 7.823], [7.025, 2.477, 3.325], [0.161, 1.853, 6.254], [8.712, 2.72, 1.589], [6.504, 4.347, 1.536], [4.701, 9.966, 6.945], [8.843, 5.736, 2.466], [10.205, 7.934, 2.662]], "Si": [[6.105, 3.91, 3.026], [6.221, 9.859, 6.41], [9.792, 6.741, 1.632], [10.113, 0.162, 3.37], [1.644, 9.08, 8.419], [1.181, 1.129, 7.299], [2.82, 3.511, 0.187], [0.74, 5.577, 4.959], [0.127, 2.51, 9.847], [9.209, 5.433, 8.055], [0.039, 7.075, 10.105], [1.446, 6.179, 7.861], [3.264, 5.003, 2.877], [6.612, 1.483, 8.834], [1.142, 9.699, 5.455], [7.53, 6.311, 3.287], [0.45, 2.67, 4.868], [3.945, 0.39, 7.845], [2.897, 1.438, 5.225], [3.589, 0.968, 1.404]], "Zr": [[3.548, 7.204, 4.629], [6.542, 6.472, 8.021], [7.747, 3.796, 0.036], [10.283, 9.981, 0.258], [6.282, 0.535, 3.854]]}}, "notes_on_the_results": {"known_limit": "Over the 6 cells of amorphous Si₅₃B₃₃Zr₁₄ oxynitride with 37% N, 11 of the 79 B atoms have only two neighbours. The learned potential's fast quench often leaves such atoms, so boron's coordination here, and the properties that depend on it, needn't be a real glass's."}, "run_times": ["melt and quench on the learned potential PET-MAD-S 1.6 (with VASP's single points, to correct its pressure), 6 runs (99 to 102 atoms): 6,451 to 6,958 s each on 4 vCPUs (AMD EPYC).", "r²SCAN+rVV10 relaxation in VASP, 6 runs (99 to 102 atoms): 346 to 1,730 s each on 16 vCPUs (AMD EPYC, Intel Xeon).", "r²SCAN response to a field in VASP, 4 runs (99 to 102 atoms): 1,110 to 3,690 s each on 16 vCPUs (AMD EPYC, Intel Xeon).", "r²SCAN+rVV10 force constants in VASP, 4 runs (99 to 102 atoms): 607 to 1,785 s each on 16 vCPUs (AMD EPYC, Intel Xeon).", "r²SCAN+rVV10 elastic constants in VASP, 6 runs (99 to 102 atoms): 600 to 1,583 s each on 16 vCPUs (AMD EPYC, Intel Xeon).", "HSE06 levels in VASP, 4 runs (99 to 102 atoms): 147 to 277 s each on 16 vCPUs (AMD EPYC, Intel Xeon).", "r²SCAN optical spectrum in VASP, 4 runs (99 to 102 atoms): 580 to 742 s each on 16 vCPUs (AMD EPYC, Intel Xeon)."]}